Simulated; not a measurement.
{"formula": "Sc6AgAl2", "space_group": "P4_2/mnm", "property": "altermagnetism and spin splitting", "method": {"name": "r²SCAN", "program": "dft", "known_error": "Its classing of a given order agreed with a second analysis for all 137 antiferromagnets in our tests, so it is as sure as the calculated order and structure."}, "caution": "The crystal's structure or ground state is in some doubt; see the notes after the results.", "values": {"is_altermagnet": false, "largest_spin_moment_within_a_sphere_μB": 0.23, "best_other_order_less_best_altermagnet_meV_per_magnetic_atom": -9.1}, "structure": {"cell": {"a": 9.133, "c": 4.661}, "sites": [["Sc", "4f", 0.3716, 0.3716, 0], ["Sc", "8i", 0.0252, 0.3194, 0], ["Ag", "2a", 0, 0, 0], ["Al", "4g", 0.2967, 0.7033, 0]], "relaxed_in": "r²SCAN", "starting_structure": "a calculated one from the Alexandria database"}, "ground_state": {"method": "r²SCAN", "program": "dft", "energy_above_hull_meV_per_atom": 72, "magnetic_order": "antiferromagnetic", "kind_of_order_is_decided_in_this_method": false}, "notes_on_the_results": {"notes": ["In the calculated order, spins are opposed in half of the Sc2–Sc2 pairs at 3.31 Å and in none at 3.33 Å. An element's sites are numbered as they come in the structure. The real crystal's pattern can be another.", "It isn't an altermagnet, since a translation takes one spin's atoms to the other's, which makes the two spins' bands the same at every k-point. Of the orders that were searched, the best altermagnet lies 9.1 meV per magnetic atom higher. That compares the best order of each sort on the structure and k-points of the search's rougher runs, and so leaves out what each gains by relaxing.", "The remaining notes are on the crystal's structure and ground state.", "The magnetic order is undecided, since the lowest states are too close to rank with confidence. DFT often gives a metal weak moments that the real one lacks, so this one's may not be real.", "In its magnetic order, a distortion shifts atoms by up to 0.01 Å, which is averaged out in the structure that is given."]}}